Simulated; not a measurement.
{"formula": "Y2NiRhAl4", "space_group": "Amm2", "property": "Bader charges", "method": {"name": "r²SCAN, with Bader's analysis of the density", "program": "our DFT code", "known_error": "In our tests on over 100 crystals, our DFT code's and VASP's mean charges of an element differed by 0.01 e in the median, and by about 0.3 e at most, in perchlorates, where our DFT code's match a calculation with all the electrons."}, "notes": ["Sites are numbered by element in the order of the structure's list, and are given only where an element's atoms differ by 0.05 e or more.", "A Bader charge is not an oxidation state: in a salt it's usually smaller, and in an alloy it also counts how the atoms share the space.", "Our own script averages the atoms' charges, and gives any maximum of the density on a bond between two like atoms of a non-metal or metalloid to those atoms.", "Electrons between the atoms, as in an electride, count as an atom's unless the density has a maximum there."], "structure": {"cell": {"a": 6.993, "b": 4.093, "c": 10.234}, "sites": [["Y", "2a", 0, 0, 0], ["Y", "2b", 0.5, 0, 0.1218], ["Ni", "2a", 0, 0, 0.2754], ["Rh", "2b", 0.5, 0, 0.8463], ["Al", "4c", 0.1884, 0, 0.7186], ["Al", "4c", 0.298, 0, 0.3996]], "relaxed_in": "r²SCAN", "starting_structure": "a calculated one from the Open Quantum Materials Database"}, "values": {"mean_charges_e": {"Y": 1.62, "Ni": -3.07, "Rh": -3.71, "Al": 0.89}, "charges_of_unlike_sites_e": {"Y1": 1.59, "Y2": 1.65, "Al1": 0.81, "Al2": 0.96}, "mean_basin_volumes_Å3": {"Y": 16.0, "Ni": 26.9, "Rh": 33.1, "Al": 13.6}}, "ground_state": {"method": "r²SCAN", "program": "our DFT code", "energy_above_hull_meV_per_atom": 7, "magnetic_order": "none"}, "run_times": {"this_property": ["Our DFT code, r²SCAN single point with Bader charges (8 atoms, 600 k-points): 37 s on 4 vCPUs (AMD EPYC)."]}}